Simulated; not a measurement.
{"property": "capture of carriers at a defect's level", "host": "monoclinic HfO₂", "formula": "HfO2", "space_group": "P2_1/c", "defect": "Sn on a site of Hf next to an interstitial N", "symbol": "Sn_Hf–N_i", "level": "(0/-1)", "method": "Every value is calculated by DFT, and not measured, in our plane-wave PAW DFT code. Each is under its method's name: the screened hybrid HSE06; DD-r²SCAN, which is r²SCAN with a share of 1/ε∞ = 0.22 of unscreened exact exchange; the middle-range hybrid HISS; or plain r²SCAN, whose gap is too narrow. The cell has 144 sites, on r²SCAN's lattice, with one mean-value k-point and smooth cutoffs centred on 510 eV (HSE06 and HISS) and 540 eV (DD-r²SCAN and r²SCAN). Each charge's start came from a search of many sites, shapes and spins in r²SCAN and HSE06, on an earlier build. HSE06 relaxed those starts. To find two states that a downhill path joins, one charge's structure is then given the other charge and relaxed. Each method relaxed both states at those spins, and followed each along the line through the minima, with closed shells kept unpolarised. Lower electronic states were searched for at both minima's structures, and not at the other points. The points take a looser SCF tolerance than the default, which moved a test's energy by under 0.2 meV. Where the carrier leaves its orbital on the defect, the difference of the two curves is extended as a straight line. Levels have Kumagai and Oba's correction (Phys. Rev. B 89, 195205), and count from that method's own band edges. The ions beyond the cell are added, as a second vibration that a point charge displaces, to the relaxation energies, Huang–Rhys factors, light, barriers and cross-sections. Cross-sections follow Alkauskas, Yan and Van de Walle (Phys. Rev. B 90, 075202), on each method's anharmonic curves. All take HSE06's electron–phonon coupling with the bands within 26 meV of the edge, uncorrected for the cell's charge, and a point charge's Sommerfeld factor at HSE06's harmonic mean mass. That analysis is by our own code. There is no spin–orbit coupling, dispersion term, vibrational entropy or narrowing of the gap by vibrations.", "lab_check": {"result": "This kind missed most of the marks that were set before it was compared with measurements. Only its levels passed. The figures are HSE06's, mostly for Si, Ge and GaN, and no gate oxide or silicon nitride was checked.", "levels": "Passed in HSE06 and DD-r²SCAN, and missed in the other two. 55 of 57 were found, and missed by 0.13 eV on average (10% of the gap), and by up to 0.67. DD-r²SCAN's missed by 0.13, HISS's by 0.18 and r²SCAN's by 0.28. Differences within a host missed by 0.14 eV, which is 90% of their mean size, though those over 0.2 eV had the right sign in 93% of pairs. The only three in oxides (Ga₂O₃ and ZnO) were all about 0.4 eV too shallow (34 to 71% of their depth). HSE06's gaps of GaN and AlN are 8% too narrow, and the other hybrids' 5 to 16% too wide. Oxides' gaps may be further off.", "relaxation_energies": "Missed. 20 were too large by 0.17 eV on average (53% of the measured mean), as an offset and not a factor, and the other hybrids' were larger still. In GaN about 0.07 eV of that comes from how the measured ones are defined. Changes within a host were good to 28%, and those over 0.1 eV had the right sign in 96% of pairs. Ten phonon energies were 37% too low, largely as they leave out the ions beyond the cell.", "light": "Missed. All 16 energies were too low, by 0.45 eV on average (17%; DD-r²SCAN's missed by 12% and HISS's by 11%) and by up to 1.3 in ZnO, though changes over 0.2 eV within a host all had the right sign. Ten widths in GaN were within 11% on average, but their order was unreliable.", "cross_sections": "Missed badly. 30 of 44 got a value. The 16 that release under three times their relaxation energy were off by a median factor of 10, and by up to 10⁵. The other 14 were off by a median factor of about 6,000, and by up to 10¹⁰ or more, nearly all too low, as were all 7 at attractive centres.", "barriers": "Missed. The cross-sections' own had a value for only 11, which missed by 0.02 eV on average, or as much as their size. Of the 16 classical barriers on the curves, 8 were under 0.1 eV, and the rest were 0.12 to 2.3 eV. So a high barrier or a small cross-section here doesn't show that the real capture is slow."}, "known_error": "A random sample, of 69 levels of 25 defects, was repeated in HSE06 in a cell about twice as large, at one k-point. In gaps over 2 eV the levels moved by 0.3% of the gap on average, the relaxation energies by 1.5% of their mean and the barriers by 5% of theirs. In narrower gaps those were 1.3%, 7% and 27%, the last mostly in a few cases. Cross-sections typically moved under twofold, but at worst by over 10⁵ (in Ge). By the later, fuller set of those repeats, about one in nine distances between the minima, and one in seven Huang–Rhys factors, moved by 10% or more. Searching 26 crossings in all coordinates changed their barriers by about 20% of their mean, and lowered 5 by over 0.1 eV. In a small cell, VASP's HSE06 repeated 172 sums of the two relaxation energies to 0.3% of their mean in the wider gaps, and to 0.5% in the narrower. In one more it ended in another electronic state, and was 55% higher. A barrier that rests on an extended curve is rough. Searching 61 defects again, with three times the random moves, found a lower state at 7 of their 183 stable charges (4%).", "definitions": "Q is the mass-weighted distance along the straight line from the higher charge's minimum (x = 0) to the lower's (x = 1). A charge's relaxation energy is its energy at the other's structure above its own minimum. Its phonon energy is from the cell's curvature along Q about that minimum, and its Huang–Rhys factor counts the phonons in its relaxation. A barrier on the curves is the least classical energy at which the two states meet, with the carrier at its band's edge. Tunnelling or a crossing off the line can make a real activation energy far lower, and a repulsive centre's field adds to it. Marcus's is (released − λ)²/4λ, for the mean relaxation energy λ, where the two are within twofold. A capture is inverted if it releases more than the final charge's relaxation energy. Light's energies are vertical ones, between the level and that band's edge. They're given where they lie in the gap and both charges keep the carrier on the defect, and don't show that it glows. A width is at half height, for a Gaussian. It takes one vibration along the line for all those in the cell, and so is narrower than they would give wherever soft and stiff ones both take part. A cross-section is for direct capture by many phonons alone, into one final structure, and is the coefficient over √(3kT/m), with the density-of-states mass. It leaves out capture through excited or hydrogen-like states, other vibrations, Auger capture and light, so a real one can be far larger. The carrier is taken to be in its band, though many oxides trap holes by themselves. A host's atom between the sites, with an empty site beside it, has sometimes just swung aside by about 1 Å, with its bonds whole. A small v is a vacancy.", "notes_with_values_in_HSE06_unless_they_name_another_method": ["In this host HSE06 traps a hole with no defect, about 0.11 eV from its band's edge. So a defect binds one only by as much as its level is deeper than that.", "Some of these results are doubtful; see the notes after them."], "band_gap_eV": {"HSE06": 5.72, "DD-r²SCAN": 6.58, "HISS": 6.58, "r²SCAN": 4.59}, "level_above_valence_band_eV": {"HSE06": 2.43, "DD-r²SCAN": 2.9, "HISS": 3.01, "r²SCAN": 1.69}, "distance_between_the_minima_u½Å": {"HSE06": 2.77, "DD-r²SCAN": 2.78, "HISS": 2.81, "r²SCAN": 2.69}, "longest_move_of_an_atom_Å": {"HSE06": 0.25, "DD-r²SCAN": 0.26, "HISS": 0.25, "r²SCAN": 0.25}, "part_of_each_relaxation_energy_from_ions_beyond_the_cell_eV": 0.28, "states": [{"charge": 0, "net_spin_μB": 1, "structure_in_HSE06": "One O lies between the sites, with 1 N at 1.31 Å, 3 Hf at 2.17 to 2.75 Å, 6 O at 2.42 to 2.60 Å and 1 Sn at 2.77 Å. One Sn lies on a 7-fold site of Hf, with 6 O at 2.05 to 2.21 Å and 1 N at 2.07 Å. One N lies on a 3-fold site of O, with 1 O at 1.31 Å, 1 Sn at 2.07 Å and 2 Hf at 2.24 to 2.35 Å.", "relaxation_energy_eV": {"HSE06": 1.39, "DD-r²SCAN": 1.45, "HISS": 1.52, "r²SCAN": 1.22}, "phonon_energy_meV": {"HSE06": 35, "DD-r²SCAN": 36, "HISS": 37, "r²SCAN": 34}, "Huang_Rhys_factor": {"HSE06": 35.0, "DD-r²SCAN": 36.0, "HISS": 37.0, "r²SCAN": 31.0}}, {"charge": -1, "net_spin_μB": 0, "structure_in_HSE06": "One O lies between the sites, with 1 N at 1.43 Å, 4 Hf at 2.10 to 2.89 Å and 6 O at 2.33 to 2.68 Å. One Sn lies on a 7-fold site of Hf, with 1 N at 2.05 Å and 6 O at 2.07 to 2.29 Å. One N lies on a 3-fold site of O, with 1 O at 1.43 Å, 1 Sn at 2.05 Å and 2 Hf at 2.12 to 2.22 Å.", "relaxation_energy_eV": {"HSE06": 1.42, "DD-r²SCAN": 1.47, "HISS": 1.53, "r²SCAN": 1.31}, "phonon_energy_meV": {"HSE06": 36, "DD-r²SCAN": 37, "HISS": 37, "r²SCAN": 36}, "Huang_Rhys_factor": {"HSE06": 35.0, "DD-r²SCAN": 36.0, "HISS": 37.0, "r²SCAN": 32.0}}], "electron_capture": {"reaction": "Sn_Hf–N_i(0) + e⁻ → Sn_Hf–N_i(-1)", "centre": "neutral", "energy_released_eV": {"HSE06": 3.29, "DD-r²SCAN": 3.68, "HISS": 3.57, "r²SCAN": 2.9}, "Marcus's_barrier_eV": {"HSE06": 0.63, "DD-r²SCAN": 0.84, "HISS": 0.68, "r²SCAN": 0.53}, "emitted_light_eV": {"HSE06": 1.87, "DD-r²SCAN": 2.21, "HISS": 2.04, "r²SCAN": 1.59}, "its_width_at_0_K_eV": {"HSE06": 0.58, "DD-r²SCAN": 0.6, "HISS": 0.61, "r²SCAN": 0.57}, "absorbed_light_that_frees_the_carrier_eV": {"HSE06": 4.67, "DD-r²SCAN": 5.13, "HISS": 5.09, "r²SCAN": 4.12}, "direct_multiphonon_cross_section_at_300_K_cm²": {"HSE06": 8.2e-23, "DD-r²SCAN": "under 1e-24", "HISS": 1.7e-23, "r²SCAN": 2.8e-21}, "in_HSE06": {"coupling_eV_per_u½Å": 0.0054, "coupling_taken_at": "Sn_Hf–N_i(-1)", "Sommerfeld_factor_at_300_K": 1.0, "coefficient_at_300_K_cm³_per_s": 7.6e-16, "cross_section_cm²": {"150 K": 6.5e-24, "450 K": 1.1e-21}, "its_activation_energy_near_300_K_eV": 0.14}}, "hole_capture": {"reaction": "Sn_Hf–N_i(-1) + h⁺ → Sn_Hf–N_i(0)", "centre": "attractive", "energy_released_eV": {"HSE06": 2.43, "DD-r²SCAN": 2.9, "HISS": 3.01, "r²SCAN": 1.69}, "barrier_rests_on_an_extended_curve_in": "HSE06, DD-r²SCAN, HISS and r²SCAN", "barrier_on_the_curves_eV": {"r²SCAN": 0.06}, "Marcus's_barrier_eV": {"HSE06": 0.19, "DD-r²SCAN": 0.36, "HISS": 0.36, "r²SCAN": 0.03}, "emitted_light_eV": {"HSE06": 1.05, "DD-r²SCAN": 1.45, "HISS": 1.49, "r²SCAN": 0.46}, "its_width_at_0_K_eV": {"HSE06": 0.57, "DD-r²SCAN": 0.59, "HISS": 0.6}, "absorbed_light_that_frees_the_carrier_eV": {"HSE06": 3.85, "DD-r²SCAN": 4.37, "HISS": 4.54, "r²SCAN": 3.0}, "doubts_on_the_cross_section": "An attractive centre often captures much faster through its hydrogen-like states. A value over 1.4e-14 cm² passes what s-wave scattering allows at 300 K, so it only shows that the capture is very fast.", "direct_multiphonon_cross_section_at_300_K_cm²": {"HSE06": 4.7e-16, "DD-r²SCAN": 5.7e-18, "HISS": 7.5e-18, "r²SCAN": 3.7e-14}, "its_range_among_the_hybrids_in_decades": 1.9, "in_HSE06": {"coupling_eV_per_u½Å": 0.019, "coupling_taken_at": "Sn_Hf–N_i(0)", "Sommerfeld_factor_at_300_K": 15.0, "coefficient_at_300_K_cm³_per_s": 3.1e-09, "cross_section_cm²": {"150 K": 2.9e-16, "450 K": 9.2e-16}, "its_activation_energy_near_300_K_eV": 0.04}}, "agreement_between_methods": {"the_level_lies": {"in the gap's lower half": "HSE06, DD-r²SCAN, HISS and r²SCAN"}, "the_lower_barrier_on_the_curves_is": {"the hole's": "HSE06, DD-r²SCAN, HISS and r²SCAN"}, "the_electron's_capture_is": {"inverted": "HSE06, DD-r²SCAN, HISS and r²SCAN"}, "the_hole's_capture_is": {"inverted": "HSE06, DD-r²SCAN, HISS and r²SCAN"}, "range_of_λ_among_the_hybrids_as_percent_of_its_mean": 8}, "atoms_in_HSE06": {"orbital_that_takes_the_carrier": "By Löwdin's projections at x = 0.5 and one k-point, which can make like atoms differ, it has 42% on N1 (mostly p) and 30% on O1 (mostly p), and 1% on the half of the atoms that is furthest from the defect.", "bonds_and_near_distances_that_change_most_Å_from_0_to_-1": ["O1–Hf4 2.748 → 2.423", "Hf2–N1 2.352 → 2.218", "O1–N1 1.306 → 1.428", "Hf1–N1 2.241 → 2.121", "Hf3–O1 2.493 → 2.397", "O11–Hf1 2.141 → 2.229"], "columns": "atom | place at x = 0, in Å from the defect's middle | move to x = 1, in Å | moments at x = 0 and 1, in μB | Bader charges likewise", "nearest_atoms": ["N1 | 0.29 -0.53 0.33 | 0.12 0.01 0.06 | 0.44 0.00 | -0.58 -0.94", "O1 | 1.16 -0.05 -0.52 | 0.25 0.06 0.03 | 0.35 0.00 | -0.72 -0.90", "Sn1 | -1.45 0.58 0.18 | 0.11 -0.05 0.01 | 0.01 0.00 | 2.55 2.54", "O2 | -2.92 1.65 1.14 | 0.04 -0.03 -0.03 | 0.00 0.00 | -1.38 -1.39", "O3 | -0.25 2.12 -0.51 | 0.01 0.01 0.00 | 0.00 0.00 | -1.34 -1.34", "O4 | -1.99 -0.93 -1.27 | 0.00 0.00 0.00 | 0.01 0.00 | -1.39 -1.39", "Hf1 | 1.68 -2.15 -0.35 | -0.05 0.07 0.00 | 0.02 0.00 | 2.73 2.70", "O5 | -0.57 1.16 2.09 | -0.01 0.00 0.04 | 0.02 0.00 | -1.35 -1.36", "O6 | -2.50 1.57 -1.49 | 0.02 0.00 -0.01 | 0.00 0.00 | -1.39 -1.40", "O7 | -2.41 -1.02 1.36 | 0.02 -0.02 0.00 | 0.00 0.00 | -1.39 -1.39", "Hf2 | 1.17 0.11 2.42 | -0.02 -0.01 -0.03 | 0.05 0.00 | 2.75 2.73", "O8 | 0.96 -1.63 -2.34 | -0.03 0.01 0.01 | 0.02 0.00 | -1.35 -1.35", "O9 | 2.71 1.57 -1.49 | 0.02 0.05 -0.03 | 0.01 0.00 | -1.40 -1.39", "O10 | 3.29 -1.01 -1.31 | 0.05 -0.01 -0.02 | 0.00 0.00 | -1.40 -1.39", "Hf3 | 2.00 0.06 -2.86 | -0.01 0.00 0.05 | 0.01 0.00 | 2.78 2.77", "Hf4 | 3.77 0.49 0.14 | -0.07 -0.01 0.00 | 0.01 0.00 | 2.78 2.77", "O11 | 2.69 -3.66 -1.48 | 0.01 -0.01 -0.02 | 0.00 0.00 | -1.40 -1.41"]}, "curves_in_HSE06": {"columns": "x | Q in u½Å | the cell's energy in eV above its own minimum, of Sn_Hf–N_i(0) | of Sn_Hf–N_i(-1). Brackets mark a point that the curve leaves out, as one charge's electrons are changing their state there or before it, and a dash one that wasn't obtained.", "points": ["-1.47 | -4.06 | 2.604 | 6.441", "-1.08 | -3.00 | 1.404 | 4.704", "-0.71 | -1.98 | 0.605 | 3.238", "-0.35 | -0.97 | 0.144 | 2.037", "0.00 | 0.00 | 0.000 | 1.131", "0.25 | 0.69 | 0.071 | 0.643", "0.50 | 1.39 | 0.282 | 0.289", "0.75 | 2.08 | 0.629 | 0.073", "1.00 | 2.77 | 1.103 | 0.000", "1.35 | 3.73 | 1.949 | 0.147", "1.70 | 4.70 | (2.853) | 0.614", "2.04 | 5.65 | – | 1.421", "2.38 | 6.59 | – | 2.631"]}, "host_crystal": {"primitive_cell_Å": ["5.1136 0.0000 -0.0068", "0.0000 5.1816 0.0000", "-0.8647 0.0000 5.2237"], "supercell_matrix": [[-1, 2, -1], [1, 2, 1], [2, -1, -1]], "nearest_image_Å": 12.4, "means_over_directions_in_r²SCAN": {"optical_permittivity": 4.55, "static_permittivity": 17.6, "mean_longitudinal_optical_phonon_meV": 83}, "masses_of_one_band_and_valley_in_HSE06": {"electron": {"density_of_states": 1.6, "harmonic_mean": 1.3}, "hole": {"density_of_states": 3.1, "harmonic_mean": 2.7}}}, "notes_on_the_results": {"notes_with_values_in_HSE06_unless_they_name_another_method": ["This Sn_Hf–N_i(0) lies 0.11 eV above the lowest that was found at that charge, and so is metastable. The level between the two charges' lowest states is at 2.54 eV from the valence band's edge."]}, "run_times": ["HSE06 relaxation and search for lower electronic states in our DFT code, 4 runs (145 atoms): 31 to 42 s each on one H100.", "HSE06 in our DFT code: both charges' relaxations, the points of both curves, and the searches for lower electronic states (145 atoms): 226 s on one H100.", "HSE06 relaxation of the perfect supercell, and band edges in the primitive cell, in our DFT code (144 atoms): 19 s on one H200.", "HSE06 electron–phonon couplings with the band edges in our DFT code (145 atoms): 175 s on one H100.", "DD-r²SCAN in our DFT code: both charges' relaxations, the points of both curves, and the searches for lower electronic states (145 atoms): 319 s on one H100.", "DD-r²SCAN relaxation of the perfect supercell, and band edges in the primitive cell, in our DFT code (144 atoms): 17 s on one H200.", "HISS in our DFT code: both charges' relaxations, the points of both curves, and the searches for lower electronic states (145 atoms): 414 s on one H100.", "HISS relaxation of the perfect supercell, and band edges in the primitive cell, in our DFT code (144 atoms): 49 s on one H200.", "r²SCAN in our DFT code: both charges' relaxations, the points of both curves, and the searches for lower electronic states (145 atoms): 1,572 s on 32 vCPUs (AMD EPYC 9755).", "r²SCAN relaxation of the perfect supercell, and band edges in the primitive cell, in our DFT code (144 atoms): 20 s on 32 vCPUs (AMD EPYC)."]}